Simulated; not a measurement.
{"formula": "Gd2RuOsP2O2", "space_group": "P-4m2", "property": "Mössbauer parameters", "of": {"nucleus": "99Ru"}, "method": {"name": "r²SCAN", "program": "dft", "known_error": "In our tests its isomer shifts missed 11 measured ones by 0.06 mm/s on average, of a range of 1.9."}, "notes": ["The parameters are for atoms at rest. Velocities are for the γ ray of 89.4 keV. The coupling is eQVzz, for the excited level's tabulated quadrupole moment Q of +231 mb (Stone, IAEA, INDC(NDS)-0833, 2021).", "The hyperfine field rests on the calculated magnetic order, leaves out its orbital and dipolar parts, which can be as large, and isn't given as a value. In our tests on two oxides, with parallel spins, it was 0.9 and 2.9 times the measured one.", "The isomer shift is against Ru metal, from the density at the nucleus by a straight line that is fitted to the measured shifts of 11 sites. Four of those are complex ions, which we calculated in salts of our own choice. We haven't compared this nucleus's calculated couplings with measured ones.", "Spin–orbit coupling is left out, which can move the gradients at and beside Gd and Os. In our tests it moved some heavy elements' by next to nothing, and Bi's in Bi₂Se₃ by over half.", "The gradients are those of the magnetic state, whose order, uneven filling of the orbitals or slight distortion can give a site a gradient or an asymmetry that the structure's symmetry forbids.", "The remaining notes are on the crystal's structure and ground state.", "r²SCAN can choose the wrong magnetic order in a metal."], "structure": {"cell": {"a": 3.986, "c": 8.051}, "sites": [["Gd", "2g", 0, 0.5, 0.3625], ["Ru", "1a", 0, 0, 0], ["Os", "1b", 0.5, 0.5, 0], ["P", "2g", 0, 0.5, 0.8516], ["O", "1c", 0.5, 0.5, 0.5], ["O", "1d", 0, 0, 0.5]], "relaxed_in": "r²SCAN", "starting_structure": "a calculated one from the Open Quantum Materials Database"}, "values": {"sites": {"Ru": {"isomer_shift_mm_per_s": -0.4, "quadrupole_coupling_mm_per_s": 0.46, "Vzz_1e21_V_per_m2": 5.88, "asymmetry": 0, "Vzz_axis": "along c", "contact_hyperfine_field_T": null}}}, "ground_state": {"method": "r²SCAN", "program": "dft", "energy_above_hull_meV_per_atom": 0, "magnetic_order": "antiferromagnetic"}, "notes_on_the_results": {"notes": ["At Ru the calculation gives a contact hyperfine field of zero.", "By Löwdin's projections, Ru's d orbitals hold 7.54 electrons, and dxy + dx²−y² − (dxz + dyz)/2 − dz² is −0.29, with z along the axis of Vzz. These counts move charge from anions to cations, so they compare only between sites with like neighbours, and to about 0.03 electron. A positive imbalance makes Vzz more positive, but uneven p orbitals, which aren't counted, often outweigh it."]}, "run_times": {"this_property": ["r²SCAN single point with electric field gradients, 2 runs (8 atoms, spin-polarised): 2.5 min (1,440 k-points) and 2.7 min (3,072 k-points) on 16 vCPUs (Intel Xeon).", "r²SCAN single point (8 atoms, 648 k-points, spin-polarised): 1.7 min on 16 vCPUs (Intel Xeon).", "Together these used 1.9 vCPU-hours."]}}